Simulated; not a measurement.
{"formula": "Sr2GeAsN", "space_group": "P2_1/m", "property": "orbital make-up of the electronic states", "method": {"name": "r²SCAN, with Löwdin's projections of the states", "program": "our DFT code", "known_error": "In our tests on 61 crystals, our DFT code and VASP agreed within 0.05 eV on a centre and 1 point on a share nine times in ten, but another choice of orbitals often changes a share by 10 to 60% of itself, and typically moves a centre by 0.1 eV, or by 0.3 for an early metal's d and 0.7 for a metal's p."}, "notes": ["Our DFT code projects the states on free atoms' orbitals, made orthogonal by Löwdin's method, and our own script averages over energy, so counts and shares are approximate.", "A shell's centre is the mean energy of the middle 80% of its filled states, over all its element's atoms, and its marks are the means around their 10% and 90% points. Its count includes its share of the bonds, so a formally empty shell has one too.", "What a shell has below the lowest energy that is counted, as in the 2s bands of N, O and F, is left out, so its count can be short.", "Energies are from the valence-band top, and states are counted down to −12 eV, or −17 for Ge 4s and As 4s. A shell may have gaps between its marks, so its centre is a mean and needn't be a level. Weight in a distant band can pull a mark far out, and the centre too.", "The shares of the highest filled and the lowest empty state are means over any states that are degenerate with them. Those within 0.3 eV can differ, since a flatter band nearby can outweigh that state.", "The rest of the states lies in shells that aren't named, such as most elements' outer s, or in no orbital, as between the atoms. Most metals' empty p shells aren't projected on, so their neighbours' counts and shares take in part of that weight.", "The empty d shell of Sr is projected on for the shares, and not for the counts.", "The d shell of Sr is wide enough to take in part of the neighbours' states, so its weight in the filled states can be too high."], "caution": "The crystal's structure or ground state is in some doubt; see the notes after the results.", "structure": {"cell": {"a": 6.711, "b": 3.979, "c": 9.311, "beta": 108.37}, "sites": [["Sr", "2e", 0.2015, 0.25, 0.4498], ["Sr", "2e", 0.2108, 0.25, 0.8748], ["Ge", "2e", 0.5451, 0.25, 0.3109], ["As", "2e", 0.6827, 0.25, 0.8343], ["N", "2e", 0.8231, 0.25, 0.3152]], "relaxed_in": "r²SCAN", "starting_structure": "a calculated one from the Alexandria database"}, "values": {"filled_shells": {"Ge 4s": {"electrons_per_atom": 1.5, "centre_eV": -8.3, "lower_mark_eV": -14.3, "upper_mark_eV": -2.4}, "Ge 4p": {"electrons_per_atom": 2.4, "centre_eV": -3.58, "lower_mark_eV": -8.7, "upper_mark_eV": -1.0}, "As 4s": {"electrons_per_atom": 1.7, "centre_eV": -10.76, "lower_mark_eV": -11.7, "upper_mark_eV": -6.4}, "As 4p": {"electrons_per_atom": 4.2, "centre_eV": -2.61, "lower_mark_eV": -5.2, "upper_mark_eV": -1.0}, "N 2p": {"electrons_per_atom": 4.6, "centre_eV": -2.99, "lower_mark_eV": -5.0, "upper_mark_eV": -1.4}}, "shares_within_0.3_eV_of_the_valence_band_top_percent": {"As 4p": 35, "Sr 4d": 21, "N 2p": 20, "Ge 4p": 13, "Ge 4s": 6, "the rest": 4}, "shares_within_0.3_eV_of_the_conduction_band_bottom_percent": {"Sr 4d": 37, "Ge 4p": 21, "Ge 4s": 11, "As 4p": 10, "As 4s": 7, "N 2p": 5, "the rest": 8}, "shares_of_the_highest_filled_state_percent": {"As 4p": 33, "Sr 4d": 24, "N 2p": 21, "Ge 4p": 13, "Ge 4s": 7, "the rest": 2}, "shares_of_the_lowest_empty_state_percent": {"Sr 4d": 33, "Ge 4p": 26, "Ge 4s": 12, "As 4s": 9, "N 2p": 6, "As 4p": 5, "the rest": 9}}, "ground_state": {"method": "r²SCAN", "program": "our DFT code", "energy_above_hull_meV_per_atom": 103, "magnetic_order": "none"}, "notes_on_the_results": {"notes": ["The remaining notes are on the crystal's structure and ground state.", "In r²SCAN, a gap as narrow as this crystal's is often half the real one, or less."]}, "run_times": {"this_property": ["Our DFT code, r²SCAN single point with density of states, 2 runs (10 atoms, 160 k-points, 882-point k-mesh for the density of states): 21 to 28 s each on 16 vCPUs (AMD EPYC).", "Of these, the runs added for the analysis of the shells (methods run: r²SCAN) used 7.5 vCPU-minutes.", "Of these, the runs added for the analysis of the band edges (methods run: r²SCAN) used 5.6 vCPU-minutes.", "A calculation may also rest on runs that weren't added for it."]}}